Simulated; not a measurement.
{"formula": "HfW2", "space_group": "Fd-3m", "property": "electron–phonon coupling and superconductivity", "method": {"name": "Harmonic phonons and their coupling to the electrons by linear response in r²SCAN, without spin–orbit coupling, and then the isotropic Eliashberg equations, with an assumed μ* of 0.13, the conventional value (arXiv:cond-mat/9604124), which we take at the phonons' root mean square energy", "program": "dft", "known_error": "In our tests on 39 superconductors it gave 0.3 to 5.5 times the measured transition temperature, and typically 1.3 times, on 20 its λ was typically 1.5 times the value inferred from experiment, and a few metals that hardly superconduct, or don't, got transitions of up to 12 K."}, "notes": ["The mesh of phonons stands for a supercell 13 Å wide. The electrons' smearing of 0.4 eV, with which the phonons were calculated, can hide a weak charge-density wave. For the sums over the Fermi surface, the phonons and their coupling were interpolated onto a much denser mesh.", "Spin–orbit coupling is left out, which may matter with W.", "A transition temperature of zero means that none was found down to 0.1 K."], "caution": "The crystal's structure or ground state is in some doubt; see the notes after the results.", "structure": {"origin_choice": 2, "cell": {"a": 7.587}, "sites": [["Hf", "8a", 0.125, 0.125, 0.125], ["W", "16d", 0.5, 0.5, 0.5]], "relaxed_in": "r²SCAN", "starting_structure": "a measured one from the Crystallography Open Database"}, "values": {"electron_phonon_coupling_lambda": 0.2, "lambda_by_the_element_that_moves": {"Hf": 0.07, "W": 0.13}, "three_lowest_branches_share_of_lambda_percent": 17, "most_strongly_coupled_share_of_the_zone_that_gives_half_of_lambda_percent": 37, "superconducting_temperature_K": 0.0, "superconducting_temperature_at_other_mu_star_K": {"0.10": 0, "0.16": 0}, "superconducting_temperature_anisotropic_K": 0.0, "sommerfeld_coefficient_with_phonon_enhancement_mJ_per_K2_per_mol_of_formula_units": 3.1, "states_of_both_spins_at_fermi_level_per_eV_per_atom": 0.36, "plasma_energy_eV": 4.6, "root_mean_square_fermi_speed_1e6_m_per_s": 0.64, "coupling_weighted_logarithmic_mean_phonon_energy_meV": 17, "coupling_weighted_root_mean_square_phonon_energy_meV": 19, "lambda_times_mean_square_phonon_energy_meV2": 68, "phonon_energy_below_which_half_of_lambda_lies_meV": 18, "highest_phonon_energy_meV": 33}, "ground_state": {"method": "r²SCAN", "program": "dft", "energy_above_hull_meV_per_atom": 0, "magnetic_order": "none"}, "notes_on_the_results": {"notes": ["With an eighth of the points on the mesh for the Fermi surface, λ comes out 4% lower. The full mesh's density of states is within 3% of the converged one. The phonons' own mesh wasn't refined. At q = (0.5, 0.5, 0.5) in the reciprocal axes of the cell that is given, where a distortion would double the primitive cell, the phonons are merely interpolated, so an instability there could be missed.", "The remaining notes are on the crystal's structure and ground state.", "Only estimates put some other structures of this formula higher, so one may still be lower. They rest partly on a stored DFT result in the DFT code's r²SCAN, and partly on a structure that a learned potential relaxed, and DFT didn't."]}, "run_times": {"this_property": ["r²SCAN single point, 2 runs (6 atoms): 8 s (9×9×9 k-mesh) and 9 s (5×5×5 k-mesh) on 4 vCPUs (Intel Xeon).", "r²SCAN relaxation (6 atoms, 7×7×7 k-mesh, 2 steps): 6 s on 4 vCPUs (Intel Xeon 6975P-C).", "r²SCAN DFPT electron–phonon coupling with its ground state, Boltzmann resistivity and Eliashberg equations (6 atoms, 432 k-points, 16-point q-mesh, 8,192-point fine k- and q-mesh): 25 min on 16 vCPUs (AMD EPYC).", "Together these used 6.7 vCPU-hours."]}}